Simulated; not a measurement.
{"formula": "MnCoIrSi", "space_group": "F-43m", "property": "magnetic ground state among collinear orders", "method": {"name": "r²SCAN", "program": "dft", "known_error": "On metals of V to Ni other than oxides and halides in our tests, it told rightly whether a magnet has a net moment or is an antiferromagnet in 82 of 96, made strong magnets' net moments 14% too large on average, and gave moments to 13 of 22 that have no magnetic order. Its competing phases and elements may have used any of our builds. Put on one zero, their energies agreed within 0.13 meV per atom in nine of ten, but about one magnetic run in fifty ended in another state."}, "notes": ["The moments are spins alone, and a site's is that within a sphere whose radius is about 0.4 of its atom's shortest bond.", "The values with spin–orbit coupling rest on a further run, with no atom moved and the spins started along c. All the others leave it out.", "The polarisation is averaged over about 0.1 eV.", "r²SCAN can give a metal moments that are too large, or that the real one lacks, and can choose the wrong order."], "caution": "Some of these results are doubtful; see the notes after them.", "structure": {"cell": {"a": 5.826}, "sites": [["Mn", "4a", 0, 0, 0], ["Co", "4c", 0.25, 0.25, 0.25], ["Ir", "4d", 0.75, 0.75, 0.75], ["Si", "4b", 0.5, 0.5, 0.5]], "relaxed_in": "r²SCAN", "starting_structure": "a calculated one from the Open Quantum Materials Database"}, "values": {"magnetic_order": "ferromagnetic", "kind_of_order_is_decided_in_this_method": true, "net_moment_μB_per_formula_unit": 5.0, "magnetisation_T": 1.18, "site_moments_μB": {"Mn": 3.42, "Co": 1.47, "Ir": 0.24}, "spin_polarisation_at_fermi_level_percent": 100, "whole_band_gap_of_the_insulating_spin_eV": 1.48, "with_spin_orbit": {"sizes_of_spin_moments_μB": {"Mn": 3.41, "Co": 1.47, "Ir": 0.23}, "net_spin_moment_μB_per_formula_unit": 5.0}, "without_it_on_the_same_k_points": {"sizes_of_spin_moments_μB": {"Mn": 3.42, "Co": 1.47, "Ir": 0.24}, "net_spin_moment_μB_per_formula_unit": 5.0}, "list_of_orders": [{"order": "parallel spins", "energy_meV_per_magnetic_atom": 0}, {"order": "spins opposed in 1/4 of the Co–Mn pairs at 2.52 Å, none of the Co–Co pairs at 4.12 Å and 1/4 of the Co–Mn pairs at 4.83 Å", "energy_meV_per_magnetic_atom": 142}, {"order": "spins opposed in 1/4 of the Co–Mn pairs at 2.52 Å, half of the Co–Co pairs at 4.12 Å and 7/12 of the Co–Mn pairs at 4.83 Å", "energy_meV_per_magnetic_atom": 162}, {"order": "Co opposed to Mn (spins opposed in all of the Co–Mn pairs at 2.52 Å, none of the Co–Co pairs at 4.12 Å and all of the Co–Mn pairs at 4.83 Å)", "energy_meV_per_magnetic_atom": 430}]}, "ground_state": {"method": "r²SCAN", "program": "dft", "energy_above_hull_meV_per_atom": 0}, "notes_on_the_results": {"notes": ["By their coarse meshes of k-points, the list's energies can be several meV off.", "This is the lowest state found from nine collinear starts. The list's distances and energies, per Mn or Co atom, are from rougher runs with fewer k-points, on the structure relaxed from parallel spins. With the two compared states relaxed and with the full k-points, the best other state of short period (spins opposed in half of the Co–Mn pairs at 2.52 Å, 2/3 of Co–Co at 4.12 Å and half of Co–Mn at 4.83 Å) lies 206 meV per Mn or Co atom higher. An order that turns over less often, as with two layers up and two down, or unevenly, as with one spin in four, lies closer to parallel spins, at +142 meV per Mn or Co atom in the rougher runs, but isn't counted as the best other state. At least one more order whose period is longer than the shortest in its direction lies closer too, and isn't counted either. The list leaves out further states, from +210 up.", "It is a half-metal, with its gap in the minority spin."]}}